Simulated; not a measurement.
{"formula": "LaRhO3", "space_group": "Pnma", "property": "Raman spectrum", "method": {"name": "harmonic modes at Γ, from force constants, Born charges and Raman tensors by perturbation theory in r²SCAN, with Placzek's formula for a powder's areas at 532 nm and 300 K, off resonance", "program": "The DFT code, with our own scripts for the modes, their symmetries and their areas", "known_error": "In our tests on 40 insulators, half of 110 measured Raman lines were met within 1.4%, and nine in ten within 7%; the line of largest area was the one that is measured strongest in 8 of 10 crystals (whose spectra we took from memory), and no efficiency was set against a measured one."}, "notes": ["Strongest means of largest area. Widths aren't calculated, and a narrow line may stand taller.", "Only a few kinds of bond are examined in naming a mode's motion, so it may also stretch others."], "caution": "Some of these results are doubtful; see the notes after them.", "structure": {"cell": {"a": 5.751, "b": 7.904, "c": 5.516}, "sites": [["La", "4c", 0.0616, 0.25, 0.4843], ["Rh", "4a", 0, 0, 0], ["O", "4c", 0.4759, 0.25, 0.5966], ["O", "8d", 0.2004, 0.5493, 0.6951]], "relaxed_in": "r²SCAN", "starting_structure": "a measured one from the Crystallography Open Database"}, "values": {"lines_allowed_by_symmetry": 24, "strongest_line_cm-1": 373, "strongest_line_percent_of_area": 20, "strongest_line_efficiency_1e-9_per_cm_per_sr": 1800, "total_efficiency_1e-9_per_cm_per_sr": 9000, "lines": [{"frequency_cm-1": 91, "symmetry": "Ag", "area_percent_of_strongest": 17, "kinetic_energy_and_motion": "La 93%"}, {"frequency_cm-1": 97, "symmetry": "B2g", "area_percent_of_strongest": "<1", "kinetic_energy_and_motion": "La 96%"}, {"frequency_cm-1": 137, "symmetry": "B3g", "area_percent_of_strongest": "<1", "kinetic_energy_and_motion": "La 98%"}, {"frequency_cm-1": 146, "symmetry": "Ag", "area_percent_of_strongest": 5, "kinetic_energy_and_motion": "La 93%"}, {"frequency_cm-1": 159, "symmetry": "B1g", "area_percent_of_strongest": "<1", "kinetic_energy_and_motion": "La 73%, O 27%"}, {"frequency_cm-1": 160, "symmetry": "B2g", "area_percent_of_strongest": 10, "kinetic_energy_and_motion": "La 98%"}, {"frequency_cm-1": 216, "symmetry": "B1g", "area_percent_of_strongest": "<1", "kinetic_energy_and_motion": "O 81%, La 19%"}, {"frequency_cm-1": 219, "symmetry": "Ag", "area_percent_of_strongest": 37, "kinetic_energy_and_motion": "O 94%"}, {"frequency_cm-1": 245, "symmetry": "B2g", "area_percent_of_strongest": 47, "kinetic_energy_and_motion": "O 99%"}, {"frequency_cm-1": 248, "symmetry": "B3g", "area_percent_of_strongest": "<1", "kinetic_energy_and_motion": "O 99%"}, {"frequency_cm-1": 269, "symmetry": "Ag", "area_percent_of_strongest": 69, "kinetic_energy_and_motion": "O 95%"}, {"frequency_cm-1": 345, "symmetry": "B2g", "area_percent_of_strongest": 7, "kinetic_energy_and_motion": "O 98%"}, {"frequency_cm-1": 373, "symmetry": "Ag", "area_percent_of_strongest": 100, "kinetic_energy_and_motion": "O 98%"}, {"frequency_cm-1": 392, "symmetry": "B1g", "area_percent_of_strongest": 10, "kinetic_energy_and_motion": "O 92%"}, {"frequency_cm-1": 408, "symmetry": "B2g", "area_percent_of_strongest": 52, "kinetic_energy_and_motion": "O 97%"}, {"frequency_cm-1": 427, "symmetry": "Ag", "area_percent_of_strongest": 86, "kinetic_energy_and_motion": "O 99%"}, {"frequency_cm-1": 431, "symmetry": "B3g", "area_percent_of_strongest": 1, "kinetic_energy_and_motion": "O 99%"}, {"frequency_cm-1": 482, "symmetry": "B2g", "area_percent_of_strongest": 31, "kinetic_energy_and_motion": "O 100%"}, {"frequency_cm-1": 563, "symmetry": "B1g", "area_percent_of_strongest": "<1", "kinetic_energy_and_motion": "O 100%; stretches Rh–O"}, {"frequency_cm-1": 565, "symmetry": "Ag", "area_percent_of_strongest": 14, "kinetic_energy_and_motion": "O 100%; stretches Rh–O"}, {"frequency_cm-1": 567, "symmetry": "B3g", "area_percent_of_strongest": 3, "kinetic_energy_and_motion": "O 100%; stretches Rh–O"}, {"frequency_cm-1": 573, "symmetry": "B2g", "area_percent_of_strongest": 1, "kinetic_energy_and_motion": "O 100%; stretches Rh–O"}, {"frequency_cm-1": 600, "symmetry": "B3g", "area_percent_of_strongest": 2, "kinetic_energy_and_motion": "O 100%; stretches Rh–O"}, {"frequency_cm-1": 604, "symmetry": "B1g", "area_percent_of_strongest": 1, "kinetic_energy_and_motion": "O 100%; stretches Rh–O"}], "optical_modes_by_where_symmetry_allows_them": {"Raman": "7Ag + 5B1g + 7B2g + 5B3g", "infrared": "9B1u + 7B2u + 9B3u", "neither Raman nor infrared": "8Au"}, "mean_electronic_permittivity": 9.74}, "ground_state": {"method": "r²SCAN", "program": "dft", "energy_above_hull_meV_per_atom": 0, "magnetic_order": "none"}, "notes_on_the_results": {"notes": ["The line at 427 cm⁻¹ is 86% as strong as the strongest, so a small error could make them change places.", "In the vibration at 373 cm⁻¹, with the largest move of an atom taken as 0.1 Å, the first-order changes of length include +0.02 to +0.03 Å for Rh–O (2.05 to 2.08 Å long, and changing most at 2.08) and −0.10 to +0.04 Å for La–O (2.36 to 2.75 Å long, and changing most at 2.36).", "For the three strongest lines, the sites with at least 15% of the kinetic energy are: O2 (55%) and O1 (42%) in the Ag line at 373 cm⁻¹; O1 (53%) and O2 (45%) in the Ag line at 427 cm⁻¹; O1 (94%) in the Ag line at 269 cm⁻¹. An element's sites are numbered in the structure's order.", "With a least direct gap of only 0.84 eV in r²SCAN, the Raman strengths are rough, and in our test a gap of 1.2 eV gave ZnO the wrong strongest line. They grow fast as a gap narrows, so any error in the gap shows in them, and a laser of 2.33 eV that is near the real gap, or above it, gives other strengths, by resonance.", "A separate calculation of its harmonic spectrum, by frozen waves, found no imaginary mode at its own wavevectors.", "The remaining notes are on the crystal's structure and ground state.", "Learned potentials relaxed some other structures of this formula and put them higher, and DFT didn't calculate them, so one may still be lower.", "In our tests on compounds of Rh, Ir, Pd, Pt or Au with oxygen or a halogen, so narrow a gap in r²SCAN was typically 45 to 65% narrower than HSE06's, which may itself be too wide."]}, "run_times": {"this_property": ["r²SCAN DFPT Γ-point phonons, permittivity and Born charges with their ground state (20 atoms, 96 k-points, further k-points of its own for the field's response): 2.0 min on 16 vCPUs (AMD EPYC).", "r²SCAN DFPT Raman tensors and χ⁽²⁾ with their ground state (20 atoms, 48 k-points, 384-point k-mesh for the density and further k-points of its own for the field's response): 8.4 min on 16 vCPUs (Intel Xeon).", "Together these used 2.8 vCPU-hours."]}}